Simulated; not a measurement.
{"formula": "TaVO5", "space_group": "P2_1/c", "property": "point defect", "of": {"defect": "W on Ta's site", "site": ["Ta", "4e", 0.0587, 0.2472, 0.3578]}, "method": {"name": "HSE06 supercell at one k-point, with the atoms held where r²SCAN left them after a search in PBEsol, and corrected for its size", "program": "VASP 6.6.1, with our DFT code for the band gap and the permittivities, and pydefect 0.10.1 for the correction", "known_error": "Twenty donors' levels were 0.13 eV from measured ones on average, but the eight deeper than 0.1 eV were 0.3 off and the worst 1.2."}, "notes": ["Each charge's spin was chosen at a k-point that splits degenerate levels, and in PBEsol unless another came close there, so a higher one may be the true one. Only the nearest neighbours are listed, so longer bonds may be left out.", "Spin–orbit coupling is left out, though it is strong in the 5d shell of W, so any level or spin that involves that shell is less sure.", "The remaining notes are on the crystal's structure and ground state.", "In our tests on thirteen oxides of pentavalent V, the gap in r²SCAN was from 13% narrower than the measured one to 30% wider, and more often wider."], "caution": "Some of these results are doubtful; see the notes after them.", "values": {"host_band_gap_eV": 3.6, "stable_charges": [1, 0, -1], "further_charges_may_be_stable": true, "transition_levels": [{"charges": "+1/0", "above_valence_band_eV": 3.23, "below_conduction_band_eV": 0.37}, {"charges": "0/-1", "above_valence_band_eV": 3.55, "below_conduction_band_eV": 0.06}]}, "structure": {"cell": {"a": 13.778, "b": 5.53, "c": 13.901, "beta": 120.34}, "sites": [["Ta", "4e", 0.0587, 0.2472, 0.3578], ["Ta", "4e", 0.4413, 0.7486, 0.7991], ["V", "4e", 0.1544, 0.7406, 0.562], ["V", "4e", 0.3457, 0.2424, 0.9076], ["O", "4e", 0.0054, 0.5197, 0.2604], ["O", "4e", 0.0768, 0.7452, 0.1268], ["O", "4e", 0.1194, 0.5251, 0.9724], ["O", "4e", 0.128, 0.0237, 0.9925], ["O", "4e", 0.2045, 0.248, 0.3654], ["O", "4e", 0.2953, 0.7425, 0.1611], ["O", "4e", 0.3749, 0.522, 0.3669], ["O", "4e", 0.378, 0.0234, 0.3509], ["O", "4e", 0.423, 0.2371, 0.5499], ["O", "4e", 0.4971, 0.0192, 0.757]], "relaxed_in": "r²SCAN", "starting_structure": "a calculated one from the Materials Project"}, "ground_state": {"method": "r²SCAN", "program": "our DFT code", "energy_above_hull_meV_per_atom": 0, "magnetic_order": "none"}, "notes_on_the_results": {"notes": ["Charges from +1 to −3 were calculated, in a supercell of 112 atoms whose images lie 11.1 Å apart. There, at one mean-value k-point, away from Γ, VASP relaxed 22 defect structures with PBEsol, and then, with r²SCAN, the best at each charge that the defect held. A relaxation stops, often at its first step in the second functional, once it is predicted to gain under 4 meV more in the first or 8 meV in the second, and that gain is counted. One that runs out of steps may have up to 50 meV left. The size correction (after Kumagai and Oba) uses a static permittivity of 25 to 44 by axis. Of two sites it is on the one that is lowest at a charge of +1, by 0.00 eV in PBEsol. Its other charges were started only there, and on another site its levels may differ.", "VASP then ran HSE06 on four of the defect's structures and on the perfect cell, with the atoms held. Those are the states that were stable in r²SCAN or might become so, with any other spin that lay lowest in PBEsol but that neither of the two could hold, and the hybrid hasn't tested any other charge. The valence-band top is the perfect cell's highest level, moved by r²SCAN's step from its k-point to the true top, and the gap of 3.6 eV is HSE06's by our DFT code. These values leave out spin–orbit coupling, which hardly changes the ground state's gap.", "As the Fermi level rises through the gap, the defect's charge goes from +1 to 0, then −1. (+1/0) lies 3.23 eV above the valence-band top and 0.37 eV below the conduction-band bottom. (0/−1) lies 3.55 eV above the valence-band top and 0.06 eV below the conduction-band bottom.", "Counting from the valence-band top, the study from r²SCAN's energies, in the same gap, has (+1/0) at 3.17 eV. That study's energy at a charge of 0 isn't plain r²SCAN's, whose self-interaction tends to spread a carrier. The trapped electron's energy is taken from its orbital, as calculated in the same structure without that carrier. Not all of that study's levels are settled.", "At a charge of +1, it has 6 O at 1.82 to 2.02 Å, where Ta had 6 O at 1.90 to 2.05 Å. At a charge of 0, with one unpaired electron and 52% of the atoms' spin on one W and one V, it has 6 O at 1.80 to 2.02 Å, where Ta had 6 O at 1.90 to 2.05 Å. At a charge of −1, with two unpaired electrons and 54% of the atoms' spin on one W and three V, it has 6 O at 1.87 to 1.99 Å, where Ta had 6 O at 1.90 to 2.05 Å.", "At a charge of −1, HSE06 leaves a force of 0.8 eV/Å, net of any in the perfect cell, on an atom, so that state might gain up to some tenths of an eV by relaxing. With self-interaction taken out, the study in r²SCAN traps an electron 0.43 eV from the conduction-band bottom, at a charge of 0. Methods can differ by half an eV or more on such a carrier, even on one structure.", "Where W has a partly filled d or f shell, its levels are less sure, since its structures and spins come from semilocal functionals, and a hybrid too can misplace such a shell. At a charge of −1 the extra electrons spread widely from each of the search's usual starting structures that settled in PBEsol, whose conduction band lies too low. So four distorted starting structures were relaxed again at a k-point where that band lies 0.26 eV higher. None gave a settled structure with those electrons localised in the gap. A DX centre isn't ruled out.", "No starting structure put a second electron into the first one's distortion, so a state with two may lie lower than any here, which would deepen its level or add one.", "The level (0/−1) lies so near the conduction-band bottom that the charge −1 may not be stable. In such a compound of Ta and V, HSE06's gap may be too wide as well as too narrow, and the levels' depths err with it."]}, "run_times": {"this_property": ["Our DFT code, HSE06 single point (56 atoms, 8 k-points): 3.6 min on 32 vCPUs (AMD EPYC).", "Our DFT code, r²SCAN single point with band energies (56 atoms, 30 k-points, bands at 4 k-points): 22 s on 16 vCPUs (AMD EPYC).", "Our DFT code, r²SCAN DFPT Γ-point phonons, permittivity and Born charges with their ground state (56 atoms, 16 k-points, further k-points of its own for the field's response): 8.1 min on 16 vCPUs (AMD EPYC).", "pydefect, finite-size charge corrections, 34 runs: 2 to 5 s each on 4 vCPUs, summing to 87 s.", "Its runs, timed or not, include those on the perfect crystal, and the semilocal search for the defect's structures."]}}